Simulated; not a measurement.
{"material": "amorphous Si₁O₁.₄₅N₀.₃₆ on 4H-SiC", "family": "amorphous insulators on GaN and silicon carbide", "design": {"channel": "4H-SiC", "host": "Si", "guest": null, "share": 0.3, "nitrogen": 0.2}, "what": "one periodic stack of amorphous Si₁O₁.₄₅N₀.₃₆ and 4H-SiC(0001), with two interfaces", "formula": "C120H24N16O66Si159", "method": "Quenched from the melt with the learned potential PET-MAD, and partly relaxed in r²SCAN with the channel's inner planes held. The barriers use this stack's line-up, HSE06 edges for the channel, and dielectric-dependent PBE0 edges for the vibrating glass. The channel is two mirrored halves, whose backs are capped with hydrogen and face each other across a gap.", "check_against_measurements": {"summary": "Barriers for holes were compared with 18 photoemission values from three groups, mostly of simple oxides on GaN. A change of insulator within one group's values was 0.63 eV off, against 1.03 eV for predicting no change, but among the metal oxides alone it was hardly better than predicting no change. Barriers for electrons failed the same check (1.6 eV off, no better than no change), and oxynitrides, the interface's own dipole and the other properties are unchecked.", "properties": {"barrier for holes": {"bar": "missed, with an error in a change of 0.63 eV, where 0.5 was allowed and predicting no change gives 1.03", "least_change_taken_as_resolved": "0.65 eV"}}, "failed": {"barrier for electrons": "an error in a change of 1.63 eV, against a bar of 0.50 and 1.60 for predicting no change"}}, "known_limit": "Against 12 measured cases on GaN and SiC, ten of this method's conduction edges were within about 0.8 eV, as often high as low. MgO's was about 3 eV too low, and that of an oxide of Al and Ti 1.5 eV too high. So a change in the barrier for electrons between insulators was no better than predicting none.", "caveats": ["By our own rule, a cell is partly crystallised if its cations' strongest Bragg peak is over half a perfect crystal's. Glassy ones have 0.15 to 0.4 of it, and some lie between.", "The hybrid's gaps of these glasses can miss those of real films by about 2 eV either way. Silica's is 9.9 eV against a measured 8.9 (Afanas'ev and Stesmans, 2000), and MgO's barriers on GaN are 2.3 eV for holes and 0.1 for electrons, against a measured 1.2 and 2.8 (Supardan and colleagues, 2019)."], "against_photoemission": "This very pair wasn't compared. In the check's SiO₂ on 4H-SiC, the insulator's conduction edge over the channel's valence edge is 0.13 eV above one group's measured value, and the barrier for holes is 0.88 eV above one group's measured value. Nitrogen moves the valence edge, and this design may miss by another amount.", "quench_ps": 13.8, "partly_crystallised": false, "strongest_bragg_peak_of_the_cations": 0.254, "barriers_ev": {"electrons": 2.936, "holes": 1.319}, "r2scan_gap_at_one_k_point_ev": 0.947, "largest_force_left_ev_angstrom": 0.043, "structure_from_learned_potential": {"lattice_angstrom": [[9.228, 5.328, 0.0], [-9.228, 5.328, 0.0], [0.0, 0.0, 45.022]], "sites_fractional": [["Si", 0.0056, 0.4941, 0.6089], ["Si", 0.1591, 0.8193, 0.6095], ["Si", 0.9956, 0.9948, 0.6078], ["Si", 0.1703, 0.3328, 0.6061], ["Si", 0.3352, 0.6637, 0.6078], ["Si", 0.3282, 0.1584, 0.6089], ["Si", 0.4967, 0.4968, 0.6081], ["Si", 0.6642, 0.8369, 0.6067], ["Si", 0.4934, 0.9921, 0.6062], ["Si", 0.6707, 0.3352, 0.6132], ["Si", 0.8294, 0.6685, 0.6074], ["Si", 0.844, 0.1683, 0.6072], ["C", 0.1676, 0.6618, 0.5944], ["C", 0.326, 0.992, 0.5949], ["C", 0.1643, 0.1618, 0.5948], ["C", 0.335, 0.4988, 0.5934], ["C", 0.4983, 0.8298, 0.5927], ["C", 0.501, 0.329, 0.5968], ["C", 0.6637, 0.6663, 0.5945], ["C", 0.8336, 0.9988, 0.5932], ["C", 0.6687, 0.1668, 0.5977], ["C", 0.8349, 0.5004, 0.5975], ["C", 0.9988, 0.8298, 0.5948], ["C", 0.0035, 0.3336, 0.5924], ["Si", 0.1669, 0.6659, 0.5526], ["Si", 0.3312, 0.9981, 0.5527], ["Si", 0.1659, 0.1655, 0.5526], ["Si", 0.3337, 0.5001, 0.552], ["Si", 0.4996, 0.8324, 0.5517], ["Si", 0.5006, 0.3323, 0.5536], ["Si", 0.666, 0.6666, 0.5523], ["Si", 0.8336, 0.0002, 0.5519], ["Si", 0.6672, 0.1677, 0.5536], ["Si", 0.8333, 0.4998, 0.5535], ["Si", 0.9999, 0.8326, 0.5525], ["Si", 0.0008, 0.3339, 0.5516], ["C", 0.1667, 0.5, 0.5389], ["C", 0.3333, 0.8333, 0.5389], ["C", 0.1667, 1.0, 0.5389], ["C", 0.3333, 0.3333, 0.5389], ["C", 0.5, 0.6667, 0.5389], ["C", 0.5, 0.1667, 0.5389], ["C", 0.6667, 0.5, 0.5389], ["C", 0.8333, 0.8333, 0.5389], ["C", 0.6667, 1.0, 0.5389], ["C", 0.8333, 0.3333, 0.5389], ["C", 0.0, 0.6667, 0.5389], ["C", 0.0, 0.1667, 0.5389], ["Si", 0.1667, 0.5, 0.4968], ["Si", 0.3333, 0.8333, 0.4968], ["Si", 0.1667, 1.0, 0.4968], ["Si", 0.3333, 0.3333, 0.4968], ["Si", 0.5, 0.6667, 0.4968], ["Si", 0.5, 0.1667, 0.4968], ["Si", 0.6667, 0.5, 0.4968], ["Si", 0.8333, 0.8333, 0.4968], ["Si", 0.6667, 1.0, 0.4968], ["Si", 0.8333, 0.3333, 0.4968], ["Si", 0.0, 0.6667, 0.4968], ["Si", 0.0, 0.1667, 0.4968], ["C", 0.1667, 0.6667, 0.4828], ["C", 0.3333, 0.0, 0.4828], ["C", 0.1667, 0.1667, 0.4828], ["C", 0.3333, 0.5, 0.4828], ["C", 0.5, 0.8333, 0.4828], ["C", 0.5, 0.3333, 0.4828], ["C", 0.6667, 0.6667, 0.4828], ["C", 0.8333, 0.0, 0.4828], ["C", 0.6667, 0.1667, 0.4828], ["C", 0.8333, 0.5, 0.4828], ["C", 0.0, 0.8333, 0.4828], ["C", 0.0, 0.3333, 0.4828], ["Si", 0.1667, 0.6667, 0.4409], ["Si", 0.3333, 0.0, 0.4409], ["Si", 0.1667, 0.1667, 0.4409], ["Si", 0.3333, 0.5, 0.4409], ["Si", 0.5, 0.8333, 0.4409], ["Si", 0.5, 0.3333, 0.4409], ["Si", 0.6667, 0.6667, 0.4409], ["Si", 0.8333, 0.0, 0.4409], ["Si", 0.6667, 0.1667, 0.4409], ["Si", 0.8333, 0.5, 0.4409], ["Si", 0.0, 0.8333, 0.4409], ["Si", 0.0, 0.3333, 0.4409], ["C", 1.0, 0.5, 0.427], ["C", 0.1667, 0.8333, 0.427], ["C", 0.0, 0.0, 0.427], ["C", 0.1667, 0.3333, 0.427], ["C", 0.3333, 0.6667, 0.427], ["C", 0.3333, 0.1667, 0.427], ["C", 0.5, 0.5, 0.427], ["C", 0.6667, 0.8333, 0.427], ["C", 0.5, 1.0, 0.427], ["C", 0.6667, 0.3333, 0.427], ["C", 0.8333, 0.6667, 0.427], ["C", 0.8333, 0.1667, 0.427], ["Si", 1.0, 0.5, 0.385], ["Si", 0.1667, 0.8333, 0.385], ["Si", 0.0, 0.0, 0.385], ["Si", 0.1667, 0.3333, 0.385], ["Si", 0.3333, 0.6667, 0.385], ["Si", 0.3333, 0.1667, 0.385], ["Si", 0.5, 0.5, 0.385], ["Si", 0.6667, 0.8333, 0.385], ["Si", 0.5, 1.0, 0.385], ["Si", 0.6667, 0.3333, 0.385], ["Si", 0.8333, 0.6667, 0.385], ["Si", 0.8333, 0.1667, 0.385], ["C", 0.1667, 0.6667, 0.371], ["C", 0.3333, 0.0, 0.371], ["C", 0.1667, 0.1667, 0.371], ["C", 0.3333, 0.5, 0.371], ["C", 0.5, 0.8333, 0.371], ["C", 0.5, 0.3333, 0.371], ["C", 0.6667, 0.6667, 0.371], ["C", 0.8333, 0.0, 0.371], ["C", 0.6667, 0.1667, 0.371], ["C", 0.8333, 0.5, 0.371], ["C", 0.0, 0.8333, 0.371], ["C", 0.0, 0.3333, 0.371], ["H", 0.1667, 0.6667, 0.3472], ["H", 0.3333, 0.0, 0.3472], ["H", 0.1667, 0.1667, 0.3472], ["H", 0.3333, 0.5, 0.3472], ["H", 0.5, 0.8333, 0.3472], ["H", 0.5, 0.3333, 0.3472], ["H", 0.6667, 0.6667, 0.3472], ["H", 0.8333, 0.0, 0.3472], ["H", 0.6667, 0.1667, 0.3472], ["H", 0.8333, 0.5, 0.3472], ["H", 0.0, 0.8333, 0.3472], ["H", 0.0, 0.3333, 0.3472], ["Si", 0.999, 0.5046, 0.9998], ["Si", 0.1737, 0.8411, 0.9975], ["Si", 0.0125, 0.0176, 0.9958], ["Si", 0.1655, 0.3413, 0.0005], ["Si", 0.327, 0.6698, 0.9992], ["Si", 0.3378, 0.1875, 0.9989], ["Si", 0.5046, 0.514, 0.9993], ["Si", 0.6634, 0.8426, 0.0002], ["Si", 0.5052, 0.0096, 0.002], ["Si", 0.6651, 0.3413, 0.0005], ["Si", 0.8323, 0.6793, 0.9983], ["Si", 0.8347, 0.1761, 0.0024], ["C", 0.1644, 0.6725, 0.0137], ["C", 0.3358, 0.0121, 0.0119], ["C", 0.1693, 0.1762, 0.0142], ["C", 0.335, 0.5075, 0.0129], ["C", 0.4956, 0.837, 0.0145], ["C", 0.5033, 0.3463, 0.0145], ["C", 0.6685, 0.6777, 0.0144], ["C", 0.8376, 0.007, 0.0123], ["C", 0.6687, 0.1765, 0.0154], ["C", 0.8341, 0.51, 0.0122], ["C", 0.0053, 0.8439, 0.0103], ["C", 0.0015, 0.3422, 0.0157], ["Si", 0.1661, 0.6676, 0.0557], ["Si", 0.3332, 0.0021, 0.0551], ["Si", 0.1668, 0.1678, 0.0557], ["Si", 0.3339, 0.5012, 0.0555], ["Si", 0.4989, 0.8331, 0.0561], ["Si", 0.5002, 0.3355, 0.056], ["Si", 0.667, 0.6683, 0.0559], ["Si", 0.8349, 0.0008, 0.0552], ["Si", 0.6669, 0.1685, 0.0567], ["Si", 0.8336, 0.502, 0.0553], ["Si", 0.0011, 0.8356, 0.0545], ["Si", 0.0006, 0.335, 0.0566], ["C", 0.1667, 0.5, 0.0698], ["C", 0.3333, 0.8333, 0.0698], ["C", 0.1667, 1.0, 0.0698], ["C", 0.3333, 0.3333, 0.0698], ["C", 0.5, 0.6667, 0.0698], ["C", 0.5, 0.1667, 0.0698], ["C", 0.6667, 0.5, 0.0698], ["C", 0.8333, 0.8333, 0.0698], ["C", 0.6667, 1.0, 0.0698], ["C", 0.8333, 0.3333, 0.0698], ["C", 0.0, 0.6667, 0.0698], ["C", 0.0, 0.1667, 0.0698], ["Si", 0.1667, 0.5, 0.1118], ["Si", 0.3333, 0.8333, 0.1118], ["Si", 0.1667, 1.0, 0.1118], ["Si", 0.3333, 0.3333, 0.1118], ["Si", 0.5, 0.6667, 0.1118], ["Si", 0.5, 0.1667, 0.1118], ["Si", 0.6667, 0.5, 0.1118], ["Si", 0.8333, 0.8333, 0.1118], ["Si", 0.6667, 1.0, 0.1118], ["Si", 0.8333, 0.3333, 0.1118], ["Si", 0.0, 0.6667, 0.1118], ["Si", 0.0, 0.1667, 0.1118], ["C", 0.1667, 0.6667, 0.1259], ["C", 0.3333, 0.0, 0.1259], ["C", 0.1667, 0.1667, 0.1259], ["C", 0.3333, 0.5, 0.1259], ["C", 0.5, 0.8333, 0.1259], ["C", 0.5, 0.3333, 0.1259], ["C", 0.6667, 0.6667, 0.1259], ["C", 0.8333, 0.0, 0.1259], ["C", 0.6667, 0.1667, 0.1259], ["C", 0.8333, 0.5, 0.1259], ["C", 0.0, 0.8333, 0.1259], ["C", 0.0, 0.3333, 0.1259], ["Si", 0.1667, 0.6667, 0.1678], ["Si", 0.3333, 0.0, 0.1678], ["Si", 0.1667, 0.1667, 0.1678], ["Si", 0.3333, 0.5, 0.1678], ["Si", 0.5, 0.8333, 0.1678], ["Si", 0.5, 0.3333, 0.1678], ["Si", 0.6667, 0.6667, 0.1678], ["Si", 0.8333, 0.0, 0.1678], ["Si", 0.6667, 0.1667, 0.1678], ["Si", 0.8333, 0.5, 0.1678], ["Si", 0.0, 0.8333, 0.1678], ["Si", 0.0, 0.3333, 0.1678], ["C", 1.0, 0.5, 0.1816], ["C", 0.1667, 0.8333, 0.1816], ["C", 0.0, 0.0, 0.1816], ["C", 0.1667, 0.3333, 0.1816], ["C", 0.3333, 0.6667, 0.1816], ["C", 0.3333, 0.1667, 0.1816], ["C", 0.5, 0.5, 0.1816], ["C", 0.6667, 0.8333, 0.1816], ["C", 0.5, 1.0, 0.1816], ["C", 0.6667, 0.3333, 0.1816], ["C", 0.8333, 0.6667, 0.1816], ["C", 0.8333, 0.1667, 0.1816], ["Si", 1.0, 0.5, 0.2237], ["Si", 0.1667, 0.8333, 0.2237], ["Si", 0.0, 0.0, 0.2237], ["Si", 0.1667, 0.3333, 0.2237], ["Si", 0.3333, 0.6667, 0.2237], ["Si", 0.3333, 0.1667, 0.2237], ["Si", 0.5, 0.5, 0.2237], ["Si", 0.6667, 0.8333, 0.2237], ["Si", 0.5, 1.0, 0.2237], ["Si", 0.6667, 0.3333, 0.2237], ["Si", 0.8333, 0.6667, 0.2237], ["Si", 0.8333, 0.1667, 0.2237], ["C", 0.1667, 0.6667, 0.2377], ["C", 0.3333, 0.0, 0.2377], ["C", 0.1667, 0.1667, 0.2377], ["C", 0.3333, 0.5, 0.2377], ["C", 0.5, 0.8333, 0.2377], ["C", 0.5, 0.3333, 0.2377], ["C", 0.6667, 0.6667, 0.2377], ["C", 0.8333, 0.0, 0.2377], ["C", 0.6667, 0.1667, 0.2377], ["C", 0.8333, 0.5, 0.2377], ["C", 0.0, 0.8333, 0.2377], ["C", 0.0, 0.3333, 0.2377], ["H", 0.1667, 0.6667, 0.2615], ["H", 0.3333, 0.0, 0.2615], ["H", 0.1667, 0.1667, 0.2615], ["H", 0.3333, 0.5, 0.2615], ["H", 0.5, 0.8333, 0.2615], ["H", 0.5, 0.3333, 0.2615], ["H", 0.6667, 0.6667, 0.2615], ["H", 0.8333, 0.0, 0.2615], ["H", 0.6667, 0.1667, 0.2615], ["H", 0.8333, 0.5, 0.2615], ["H", 0.0, 0.8333, 0.2615], ["H", 0.0, 0.3333, 0.2615], ["O", 0.4723, 0.1498, 0.9262], ["O", 0.0396, 0.287, 0.6931], ["O", 0.9348, 0.2739, 0.7444], ["Si", 0.4581, 0.1077, 0.8924], ["Si", 0.8295, 0.8364, 0.892], ["Si", 0.667, 0.6594, 0.8374], ["O", 0.919, 0.5982, 0.6848], ["O", 0.2015, 0.2307, 0.7957], ["Si", 0.3445, 0.6939, 0.7828], ["N", 0.0225, 0.4769, 0.6471], ["N", 0.3623, 0.7955, 0.8517], ["O", 0.3084, 0.9823, 0.8247], ["Si", 0.5812, 0.9369, 0.6632], ["Si", 0.2944, 0.2958, 0.7654], ["N", 0.1546, 0.7017, 0.9065], ["O", 0.2986, 0.6586, 0.9629], ["O", 0.7321, 0.2789, 0.712], ["Si", 0.1316, 0.8897, 0.8304], ["O", 0.7945, 0.7967, 0.8566], ["N", 0.3472, 0.2386, 0.9615], ["O", 0.843, 0.5272, 0.8884], ["O", 0.8911, 0.0092, 0.8954], ["O", 0.6331, 0.5309, 0.6905], ["N", 0.6441, 0.8333, 0.9616], ["Si", 0.4663, 0.4738, 0.6797], ["O", 0.1906, 0.0275, 0.6973], ["O", 0.9945, 0.4795, 0.9629], ["Si", 0.3506, 0.6761, 0.6802], ["Si", 0.7653, 0.1822, 0.7362], ["Si", 0.7593, 0.5368, 0.7804], ["O", 0.8967, 0.187, 0.6417], ["O", 0.966, 0.9623, 0.6439], ["N", 0.5882, 0.2655, 0.8733], ["Si", 0.6663, 0.6943, 0.9482], ["N", 0.143, 0.3332, 0.9624], ["O", 0.844, 0.195, 0.9666], ["Si", 0.0306, 0.3229, 0.6591], ["Si", 0.068, 0.6302, 0.6679], ["Si", 0.936, 0.2477, 0.8409], ["N", 0.5975, 0.1018, 0.8237], ["O", 0.5782, 0.4254, 0.9162], ["O", 0.802, 0.6801, 0.6462], ["Si", 0.6483, 0.1581, 0.8593], ["O", 0.9557, 0.2845, 0.9167], ["Si", 0.2473, 0.8132, 0.8762], ["N", 0.2148, 0.2582, 0.9084], ["O", 0.2947, 0.9831, 0.8849], ["O", 0.2067, 0.6925, 0.7654], ["O", 0.809, 0.6925, 0.962], ["O", 0.4449, 0.4346, 0.7715], ["N", 0.9963, 0.0525, 0.732], ["O", 0.6833, 0.1043, 0.6709], ["O", 0.9246, 0.5911, 0.7688], ["Si", 0.8433, 0.1283, 0.9021], ["Si", 0.7593, 0.5337, 0.6707], ["O", 0.3223, 0.2806, 0.8519], ["O", 0.6963, 0.042, 0.9204], ["Si", 0.4319, 0.9357, 0.8245], ["O", 0.2041, 0.3377, 0.7414], ["O", 0.3069, 0.1349, 0.6444], ["O", 0.4216, 0.8426, 0.9242], ["O", 0.4892, 0.4971, 0.6439], ["Si", 0.3289, 0.1499, 0.6802], ["Si", 0.2397, 0.3371, 0.8763], ["O", 0.1744, 0.3389, 0.6424], ["Si", 0.0806, 0.7376, 0.7687], ["Si", 0.0463, 0.2361, 0.7279], ["Si", 0.8156, 0.8496, 0.6604], ["Si", 0.3655, 0.6379, 0.8442], ["O", 0.9515, 0.801, 0.9037], ["O", 0.1937, 0.8319, 0.961], ["O", 0.439, 0.8616, 0.7939], ["O", 0.481, 0.8341, 0.6895], ["O", 0.0546, 0.0544, 0.9597], ["O", 0.8091, 0.8498, 0.6952], ["Si", 0.2577, 0.7521, 0.9393], ["Si", 0.8105, 0.9229, 0.7286], ["O", 0.2826, 0.5841, 0.8115], ["O", 0.6286, 0.5226, 0.8588], ["O", 0.8763, 0.2707, 0.8101], ["O", 0.3423, 0.6627, 0.6438], ["O", 0.6789, 0.5442, 0.7502], ["Si", 0.9884, 0.3292, 0.9515], ["O", 0.4732, 0.1437, 0.6876], ["N", 0.6962, 0.6343, 0.8008], ["O", 0.5386, 0.0221, 0.8792], ["O", 0.5333, 0.0134, 0.9667], ["O", 0.3937, 0.5622, 0.6927], ["O", 0.0977, 0.8528, 0.7423], ["O", 0.0733, 0.8159, 0.7986], ["O", 0.3024, 0.5134, 0.8698], ["Si", 0.6629, 0.4403, 0.8848], ["O", 0.6729, 0.1565, 0.7658], ["O", 0.6862, 0.7304, 0.9125], ["N", 0.0922, 0.2667, 0.8479], ["O", 0.5287, 0.5439, 0.9625], ["O", 0.1952, 0.6536, 0.6907], ["Si", 0.9933, 0.6854, 0.8905], ["O", 0.4686, 0.9531, 0.6411], ["Si", 0.5888, 0.6196, 0.7673], ["Si", 0.5757, 0.9286, 0.9428], ["Si", 0.6436, 0.2251, 0.6812], ["O", 0.4586, 0.6672, 0.7641], ["O", 0.5324, 0.6889, 0.8366], ["Si", 0.1892, 0.2171, 0.9442], ["O", 0.7186, 0.7941, 0.7507], ["O", 0.6453, 0.3383, 0.9645], ["O", 0.7095, 0.3793, 0.7964], ["O", 0.3604, 0.3096, 0.6888], ["O", 0.2794, 0.1471, 0.7496], ["O", 0.1218, 0.7702, 0.6451], ["O", 0.7389, 0.0277, 0.7232], ["Si", 0.7079, 0.2276, 0.7984], ["Si", 0.5095, 0.3001, 0.9425], ["N", 0.6919, 0.3631, 0.6533], ["Si", 0.1829, 0.192, 0.8303], ["Si", 0.14, 0.0161, 0.7326], ["N", 0.6721, 0.8584, 0.6452], ["N", 0.816, 0.1886, 0.8676], ["O", 0.0924, 0.0174, 0.8344], ["N", 0.0852, 0.761, 0.8572]]}, "structure_after_r2scan": {"lattice_angstrom": [[9.228, 5.328, 0.0], [-9.228, 5.328, 0.0], [0.0, 0.0, 45.022]], "sites_fractional": [["Si", 0.0039, 0.4904, 0.6095], ["Si", 0.1572, 0.8159, 0.6101], ["Si", 0.9939, 0.9916, 0.6083], ["Si", 0.1687, 0.3295, 0.6069], ["Si", 0.3335, 0.6608, 0.6082], ["Si", 0.3272, 0.1555, 0.6094], ["Si", 0.4945, 0.4932, 0.6085], ["Si", 0.6627, 0.8336, 0.6071], ["Si", 0.492, 0.989, 0.6069], ["Si", 0.6686, 0.3313, 0.6137], ["Si", 0.8276, 0.6645, 0.6077], ["Si", 0.8421, 0.1649, 0.6077], ["C", 0.166, 0.659, 0.5947], ["C", 0.325, 0.9895, 0.5952], ["C", 0.1632, 0.1591, 0.5952], ["C", 0.3332, 0.4959, 0.5938], ["C", 0.4969, 0.8272, 0.593], ["C", 0.4993, 0.3263, 0.597], ["C", 0.6621, 0.6629, 0.5948], ["C", 0.8321, 0.996, 0.5934], ["C", 0.667, 0.1635, 0.5979], ["C", 0.8336, 0.4973, 0.5978], ["C", 0.9973, 0.827, 0.5951], ["C", 0.002, 0.3304, 0.5927], ["Si", 0.1667, 0.6653, 0.5528], ["Si", 0.3309, 0.9974, 0.553], ["Si", 0.1656, 0.165, 0.5529], ["Si", 0.3333, 0.4996, 0.5523], ["Si", 0.4994, 0.8318, 0.5519], ["Si", 0.5003, 0.3317, 0.5538], ["Si", 0.6655, 0.6662, 0.5526], ["Si", 0.8334, 0.9998, 0.5522], ["Si", 0.6669, 0.167, 0.5538], ["Si", 0.8332, 0.4994, 0.5537], ["Si", 0.9998, 0.8323, 0.5528], ["Si", 0.0008, 0.3335, 0.552], ["C", 0.1667, 0.5, 0.5389], ["C", 0.3333, 0.8333, 0.5389], ["C", 0.1667, 1.0, 0.5389], ["C", 0.3333, 0.3333, 0.5389], ["C", 0.5, 0.6667, 0.5389], ["C", 0.5, 0.1667, 0.5389], ["C", 0.6667, 0.5, 0.5389], ["C", 0.8333, 0.8333, 0.5389], ["C", 0.6667, 1.0, 0.5389], ["C", 0.8333, 0.3333, 0.5389], ["C", 0.0, 0.6667, 0.5389], ["C", 0.0, 0.1667, 0.5389], ["Si", 0.1667, 0.5, 0.4968], ["Si", 0.3333, 0.8333, 0.4968], ["Si", 0.1667, 1.0, 0.4968], ["Si", 0.3333, 0.3333, 0.4968], ["Si", 0.5, 0.6667, 0.4968], ["Si", 0.5, 0.1667, 0.4968], ["Si", 0.6667, 0.5, 0.4968], ["Si", 0.8333, 0.8333, 0.4968], ["Si", 0.6667, 1.0, 0.4968], ["Si", 0.8333, 0.3333, 0.4968], ["Si", 0.0, 0.6667, 0.4968], ["Si", 0.0, 0.1667, 0.4968], ["C", 0.1667, 0.6667, 0.4828], ["C", 0.3333, 0.0, 0.4828], ["C", 0.1667, 0.1667, 0.4828], ["C", 0.3333, 0.5, 0.4828], ["C", 0.5, 0.8333, 0.4828], ["C", 0.5, 0.3333, 0.4828], ["C", 0.6667, 0.6667, 0.4828], ["C", 0.8333, 0.0, 0.4828], ["C", 0.6667, 0.1667, 0.4828], ["C", 0.8333, 0.5, 0.4828], ["C", 0.0, 0.8333, 0.4828], ["C", 0.0, 0.3333, 0.4828], ["Si", 0.1667, 0.6667, 0.4409], ["Si", 0.3333, 0.0, 0.4409], ["Si", 0.1667, 0.1667, 0.4409], ["Si", 0.3333, 0.5, 0.4409], ["Si", 0.5, 0.8333, 0.4409], ["Si", 0.5, 0.3333, 0.4409], ["Si", 0.6667, 0.6667, 0.4409], ["Si", 0.8333, 0.0, 0.4409], ["Si", 0.6667, 0.1667, 0.4409], ["Si", 0.8333, 0.5, 0.4409], ["Si", 0.0, 0.8333, 0.4409], ["Si", 0.0, 0.3333, 0.4409], ["C", 1.0, 0.5, 0.427], ["C", 0.1667, 0.8333, 0.427], ["C", 0.0, 0.0, 0.427], ["C", 0.1667, 0.3333, 0.427], ["C", 0.3333, 0.6667, 0.427], ["C", 0.3333, 0.1667, 0.427], ["C", 0.5, 0.5, 0.427], ["C", 0.6667, 0.8333, 0.427], ["C", 0.5, 1.0, 0.427], ["C", 0.6667, 0.3333, 0.427], ["C", 0.8333, 0.6667, 0.427], ["C", 0.8333, 0.1667, 0.427], ["Si", 1.0, 0.5, 0.385], ["Si", 0.1667, 0.8333, 0.385], ["Si", 0.0, 0.0, 0.385], ["Si", 0.1667, 0.3333, 0.385], ["Si", 0.3333, 0.6667, 0.385], ["Si", 0.3333, 0.1667, 0.385], ["Si", 0.5, 0.5, 0.385], ["Si", 0.6667, 0.8333, 0.385], ["Si", 0.5, 1.0, 0.385], ["Si", 0.6667, 0.3333, 0.385], ["Si", 0.8333, 0.6667, 0.385], ["Si", 0.8333, 0.1667, 0.385], ["C", 0.1667, 0.6667, 0.371], ["C", 0.3333, 0.0, 0.371], ["C", 0.1667, 0.1667, 0.371], ["C", 0.3333, 0.5, 0.371], ["C", 0.5, 0.8333, 0.371], ["C", 0.5, 0.3333, 0.371], ["C", 0.6667, 0.6667, 0.371], ["C", 0.8333, 0.0, 0.371], ["C", 0.6667, 0.1667, 0.371], ["C", 0.8333, 0.5, 0.371], ["C", 0.0, 0.8333, 0.371], ["C", 0.0, 0.3333, 0.371], ["H", 0.1667, 0.6667, 0.3472], ["H", 0.3333, 0.0, 0.3472], ["H", 0.1667, 0.1667, 0.3472], ["H", 0.3333, 0.5, 0.3472], ["H", 0.5, 0.8333, 0.3472], ["H", 0.5, 0.3333, 0.3472], ["H", 0.6667, 0.6667, 0.3472], ["H", 0.8333, 0.0, 0.3472], ["H", 0.6667, 0.1667, 0.3472], ["H", 0.8333, 0.5, 0.3472], ["H", 0.0, 0.8333, 0.3472], ["H", 0.0, 0.3333, 0.3472], ["Si", 0.9983, 0.4998, 0.9998], ["Si", 0.1727, 0.8363, 0.9979], ["Si", 0.0116, 0.0125, 0.9966], ["Si", 0.1652, 0.3368, 0.0007], ["Si", 0.3267, 0.6658, 0.9998], ["Si", 0.3374, 0.1819, 0.9993], ["Si", 0.5042, 0.5092, 0.9996], ["Si", 0.6627, 0.8382, 0.0004], ["Si", 0.5049, 0.0051, 0.0022], ["Si", 0.6634, 0.3358, 0.0007], ["Si", 0.8317, 0.6752, 0.9987], ["Si", 0.834, 0.1723, 0.0026], ["C", 0.1633, 0.6681, 0.014], ["C", 0.3356, 0.0077, 0.0121], ["C", 0.1691, 0.1724, 0.0146], ["C", 0.3347, 0.5037, 0.0131], ["C", 0.4952, 0.8334, 0.0148], ["C", 0.5027, 0.3422, 0.0148], ["C", 0.668, 0.6739, 0.0147], ["C", 0.8366, 0.0034, 0.0125], ["C", 0.668, 0.1726, 0.0156], ["C", 0.8331, 0.5057, 0.012], ["C", 0.0047, 0.8397, 0.0107], ["C", 0.001, 0.3385, 0.0159], ["Si", 0.1657, 0.6667, 0.0557], ["Si", 0.3332, 0.0014, 0.0551], ["Si", 0.1669, 0.1673, 0.0558], ["Si", 0.3338, 0.5005, 0.0555], ["Si", 0.4987, 0.8324, 0.0562], ["Si", 0.5001, 0.3349, 0.056], ["Si", 0.6667, 0.6677, 0.056], ["Si", 0.8347, 0.0001, 0.0552], ["Si", 0.6668, 0.168, 0.0566], ["Si", 0.8334, 0.5012, 0.0551], ["Si", 0.0011, 0.8348, 0.0545], ["Si", 0.0006, 0.3345, 0.0566], ["C", 0.1667, 0.5, 0.0698], ["C", 0.3333, 0.8333, 0.0698], ["C", 0.1667, 1.0, 0.0698], ["C", 0.3333, 0.3333, 0.0698], ["C", 0.5, 0.6667, 0.0698], ["C", 0.5, 0.1667, 0.0698], ["C", 0.6667, 0.5, 0.0698], ["C", 0.8333, 0.8333, 0.0698], ["C", 0.6667, 1.0, 0.0698], ["C", 0.8333, 0.3333, 0.0698], ["C", 0.0, 0.6667, 0.0698], ["C", 0.0, 0.1667, 0.0698], ["Si", 0.1667, 0.5, 0.1118], ["Si", 0.3333, 0.8333, 0.1118], ["Si", 0.1667, 1.0, 0.1118], ["Si", 0.3333, 0.3333, 0.1118], ["Si", 0.5, 0.6667, 0.1118], ["Si", 0.5, 0.1667, 0.1118], ["Si", 0.6667, 0.5, 0.1118], ["Si", 0.8333, 0.8333, 0.1118], ["Si", 0.6667, 1.0, 0.1118], ["Si", 0.8333, 0.3333, 0.1118], ["Si", 0.0, 0.6667, 0.1118], ["Si", 0.0, 0.1667, 0.1118], ["C", 0.1667, 0.6667, 0.1259], ["C", 0.3333, 0.0, 0.1259], ["C", 0.1667, 0.1667, 0.1259], ["C", 0.3333, 0.5, 0.1259], ["C", 0.5, 0.8333, 0.1259], ["C", 0.5, 0.3333, 0.1259], ["C", 0.6667, 0.6667, 0.1259], ["C", 0.8333, 0.0, 0.1259], ["C", 0.6667, 0.1667, 0.1259], ["C", 0.8333, 0.5, 0.1259], ["C", 0.0, 0.8333, 0.1259], ["C", 0.0, 0.3333, 0.1259], ["Si", 0.1667, 0.6667, 0.1678], ["Si", 0.3333, 0.0, 0.1678], ["Si", 0.1667, 0.1667, 0.1678], ["Si", 0.3333, 0.5, 0.1678], ["Si", 0.5, 0.8333, 0.1678], ["Si", 0.5, 0.3333, 0.1678], ["Si", 0.6667, 0.6667, 0.1678], ["Si", 0.8333, 0.0, 0.1678], ["Si", 0.6667, 0.1667, 0.1678], ["Si", 0.8333, 0.5, 0.1678], ["Si", 0.0, 0.8333, 0.1678], ["Si", 0.0, 0.3333, 0.1678], ["C", 1.0, 0.5, 0.1816], ["C", 0.1667, 0.8333, 0.1816], ["C", 0.0, 0.0, 0.1816], ["C", 0.1667, 0.3333, 0.1816], ["C", 0.3333, 0.6667, 0.1816], ["C", 0.3333, 0.1667, 0.1816], ["C", 0.5, 0.5, 0.1816], ["C", 0.6667, 0.8333, 0.1816], ["C", 0.5, 1.0, 0.1816], ["C", 0.6667, 0.3333, 0.1816], ["C", 0.8333, 0.6667, 0.1816], ["C", 0.8333, 0.1667, 0.1816], ["Si", 1.0, 0.5, 0.2237], ["Si", 0.1667, 0.8333, 0.2237], ["Si", 0.0, 0.0, 0.2237], ["Si", 0.1667, 0.3333, 0.2237], ["Si", 0.3333, 0.6667, 0.2237], ["Si", 0.3333, 0.1667, 0.2237], ["Si", 0.5, 0.5, 0.2237], ["Si", 0.6667, 0.8333, 0.2237], ["Si", 0.5, 1.0, 0.2237], ["Si", 0.6667, 0.3333, 0.2237], ["Si", 0.8333, 0.6667, 0.2237], ["Si", 0.8333, 0.1667, 0.2237], ["C", 0.1667, 0.6667, 0.2377], ["C", 0.3333, 0.0, 0.2377], ["C", 0.1667, 0.1667, 0.2377], ["C", 0.3333, 0.5, 0.2377], ["C", 0.5, 0.8333, 0.2377], ["C", 0.5, 0.3333, 0.2377], ["C", 0.6667, 0.6667, 0.2377], ["C", 0.8333, 0.0, 0.2377], ["C", 0.6667, 0.1667, 0.2377], ["C", 0.8333, 0.5, 0.2377], ["C", 0.0, 0.8333, 0.2377], ["C", 0.0, 0.3333, 0.2377], ["H", 0.1667, 0.6667, 0.2615], ["H", 0.3333, 0.0, 0.2615], ["H", 0.1667, 0.1667, 0.2615], ["H", 0.3333, 0.5, 0.2615], ["H", 0.5, 0.8333, 0.2615], ["H", 0.5, 0.3333, 0.2615], ["H", 0.6667, 0.6667, 0.2615], ["H", 0.8333, 0.0, 0.2615], ["H", 0.6667, 0.1667, 0.2615], ["H", 0.8333, 0.5, 0.2615], ["H", 0.0, 0.8333, 0.2615], ["H", 0.0, 0.3333, 0.2615], ["O", 0.4655, 0.1336, 0.9263], ["O", 0.0365, 0.2758, 0.6936], ["O", 0.9305, 0.2545, 0.7452], ["Si", 0.4569, 0.0901, 0.8926], ["Si", 0.8261, 0.821, 0.8917], ["Si", 0.6649, 0.6406, 0.8374], ["O", 0.9164, 0.5926, 0.6855], ["O", 0.1996, 0.2099, 0.7959], ["Si", 0.3426, 0.6743, 0.7828], ["N", 0.0208, 0.4714, 0.6479], ["N", 0.3613, 0.7746, 0.8527], ["O", 0.3074, 0.9612, 0.8256], ["Si", 0.5781, 0.9295, 0.6636], ["Si", 0.2918, 0.2772, 0.7657], ["N", 0.1512, 0.6874, 0.9075], ["O", 0.2971, 0.6514, 0.9637], ["O", 0.7315, 0.2667, 0.7128], ["Si", 0.1303, 0.8685, 0.8302], ["O", 0.7896, 0.7807, 0.8565], ["N", 0.346, 0.2308, 0.9621], ["O", 0.8415, 0.5097, 0.8897], ["O", 0.8869, 0.9934, 0.896], ["O", 0.6298, 0.523, 0.6909], ["N", 0.6407, 0.824, 0.9619], ["Si", 0.4628, 0.4658, 0.68], ["O", 0.1909, 0.016, 0.6972], ["O", 0.9952, 0.4724, 0.963], ["Si", 0.3475, 0.6693, 0.6805], ["Si", 0.7617, 0.1648, 0.7362], ["Si", 0.7584, 0.5171, 0.7804], ["O", 0.894, 0.182, 0.6423], ["O", 0.9631, 0.9575, 0.6444], ["N", 0.5886, 0.2482, 0.8742], ["Si", 0.6648, 0.6863, 0.9483], ["N", 0.1405, 0.3228, 0.9628], ["O", 0.8437, 0.1911, 0.9669], ["Si", 0.028, 0.3163, 0.6598], ["Si", 0.0655, 0.6249, 0.6683], ["Si", 0.9338, 0.2264, 0.8405], ["N", 0.596, 0.0824, 0.824], ["O", 0.5757, 0.4106, 0.9162], ["O", 0.7997, 0.6738, 0.6465], ["Si", 0.6469, 0.1411, 0.8594], ["O", 0.956, 0.2724, 0.9167], ["Si", 0.2456, 0.7948, 0.8767], ["N", 0.2128, 0.2432, 0.9089], ["O", 0.2935, 0.9647, 0.8853], ["O", 0.2069, 0.6751, 0.765], ["O", 0.8084, 0.6887, 0.9626], ["O", 0.4421, 0.415, 0.7724], ["N", 0.9945, 0.0364, 0.7326], ["O", 0.6815, 0.0956, 0.6718], ["O", 0.9239, 0.5726, 0.7686], ["Si", 0.843, 0.116, 0.9022], ["Si", 0.7568, 0.5273, 0.6711], ["O", 0.3187, 0.2572, 0.8525], ["O", 0.697, 0.0356, 0.9211], ["Si", 0.431, 0.915, 0.8253], ["O", 0.2002, 0.3204, 0.7423], ["O", 0.3081, 0.1308, 0.6449], ["O", 0.4192, 0.8343, 0.9249], ["O", 0.4865, 0.4904, 0.6444], ["Si", 0.3285, 0.1426, 0.6806], ["Si", 0.236, 0.3158, 0.8762], ["O", 0.172, 0.3335, 0.6431], ["Si", 0.0801, 0.719, 0.7681], ["Si", 0.0435, 0.2201, 0.7282], ["Si", 0.8132, 0.8428, 0.6606], ["Si", 0.3613, 0.6165, 0.8441], ["O", 0.9477, 0.7849, 0.9033], ["O", 0.1931, 0.8244, 0.9616], ["O", 0.4375, 0.8399, 0.7948], ["O", 0.4779, 0.8272, 0.69], ["O", 0.0543, 0.0456, 0.9606], ["O", 0.8083, 0.8355, 0.6953], ["Si", 0.2552, 0.7428, 0.9399], ["Si", 0.8086, 0.9061, 0.7289], ["O", 0.2777, 0.565, 0.8116], ["O", 0.6309, 0.5064, 0.8591], ["O", 0.8722, 0.2458, 0.8096], ["O", 0.3405, 0.6586, 0.6442], ["O", 0.6759, 0.5232, 0.7504], ["Si", 0.9885, 0.3219, 0.9513], ["O", 0.4733, 0.1382, 0.6886], ["N", 0.6948, 0.6139, 0.801], ["O", 0.5379, 0.0043, 0.8793], ["O", 0.535, 0.0064, 0.9671], ["O", 0.3898, 0.5544, 0.693], ["O", 0.097, 0.8367, 0.7421], ["O", 0.0745, 0.7952, 0.7983], ["O", 0.2966, 0.4911, 0.8696], ["Si", 0.662, 0.4231, 0.8852], ["O", 0.667, 0.136, 0.7656], ["O", 0.6838, 0.7175, 0.9126], ["N", 0.0873, 0.2408, 0.8483], ["O", 0.5291, 0.5366, 0.9629], ["O", 0.1927, 0.6482, 0.6913], ["Si", 0.9907, 0.669, 0.8907], ["O", 0.4668, 0.9497, 0.6418], ["Si", 0.5873, 0.5989, 0.7678], ["Si", 0.5745, 0.9205, 0.9429], ["Si", 0.6435, 0.2179, 0.6818], ["O", 0.4583, 0.6477, 0.7646], ["O", 0.5271, 0.6643, 0.8366], ["Si", 0.1874, 0.2064, 0.9447], ["O", 0.7192, 0.7769, 0.751], ["O", 0.6393, 0.3248, 0.9648], ["O", 0.7111, 0.3609, 0.7968], ["O", 0.3579, 0.3017, 0.6895], ["O", 0.2775, 0.1297, 0.7496], ["O", 0.1183, 0.765, 0.6456], ["O", 0.7362, 0.0105, 0.7233], ["Si", 0.7049, 0.2065, 0.7983], ["Si", 0.5049, 0.2853, 0.9423], ["N", 0.6909, 0.3567, 0.6539], ["Si", 0.1805, 0.1693, 0.8304], ["Si", 0.1383, 0.9997, 0.7324], ["N", 0.6694, 0.8519, 0.6458], ["N", 0.8162, 0.1755, 0.8677], ["O", 0.0898, 0.9949, 0.8345], ["N", 0.0833, 0.7415, 0.8575]]}, "definitions": "The barrier for holes is the channel's valence edge less the insulator's, and that for electrons is the insulator's conduction edge less the channel's. By our own rule, the glass's valence edge passes over one filled level for every 20 anions, which in oxides usually puts it 0.2 to 0.7 eV under the highest, and with nitrogen can put it further. Its conduction edge passes over up to as many empty levels that are spread over fewer than ten atoms.", "run_times": ["r²SCAN and HSE06 on the channel's crystal (8 atoms): 8 s on 16 vCPUs (Intel Xeon).", "melt, quench and vibrations of the glass with PET-MAD, 6 runs (121 atoms): 1,526 to 1,768 s each on 4 vCPUs (Intel Xeon).", "r²SCAN relaxation of the glass in the DFT code, 6 runs (121 atoms): 119 to 493 s each on 16 vCPUs (AMD EPYC, Intel Xeon).", "levels of the glass in the DFT code, once with HSE06 and twice with dielectric-dependent PBE0, 6 runs (121 atoms): 172 to 542 s each on 16 vCPUs (AMD EPYC, Intel Xeon).", "melt and quench of the insulator on the channel with PET-MAD, 10 runs (289 atoms): 867 to 2,066 s each on 16 vCPUs (AMD EPYC, Intel Xeon).", "r²SCAN relaxation of the stack in the DFT code, 10 runs (385 atoms): 132 to 628 s each on 16 vCPUs (AMD EPYC, Intel Xeon)."]}